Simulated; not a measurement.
{"property": "adsorption energy", "adsorbate": "SiMe3Cl", "adsorbate_name": "chlorotrimethylsilane", "adsorbate_formula": "C3H9ClSi", "surface": "bare IrO₂(110)", "series": ["Adsorption of SiMe3Cl on the bare (110) faces of rutile oxides, changing the metal"], "definition": "The energy of the slab with one adsorbate, less those of the relaxed clean slab and the free adsorbate, so that a negative one means binding. It has no zero-point, thermal or spin–orbit term.", "method": "Plane-wave PAW DFT, with a dipole correction and Gaussian smearing of 0.2 eV, extrapolated to none. r²SCAN+rVV10 relaxed the slabs at a cutoff of 570 eV with a shifted 2×2 mesh, and their energies are single points with a Γ-centred 3×3 mesh. rev-vdW-DF2 and vdW-DF2 each relaxed the lowest structure and its references again, with no search of its own (so a looser form may be lower in it) and with the slab scaled to its own lattice, at 510 eV (570 for vdW-DF2). The free adsorbate is in a box, at Γ with 0.01 eV of smearing, relaxed from a conformer that the learned potential OrbMol chose. The DFT code's cutoffs are the middle of a smooth edge, and its single points have its search for lower electronic states. The slab's runs have no spin.", "slab": "The slab was cut from the bulk crystal, with 3 trilayers. The lowest is held at the bulk's places. Its cell has 72 O and 36 Ir, and one adsorbate on one side, which is 0.83 per nm².", "search": "The learned potential PET-MAD with D3 and another learned potential proposed poses from 240 starts and 48 further moves. DFT took a few steps in 12 trials, and went on to relax 4. The search was for the whole molecule, and didn't look for its reactions, whose products may lie much lower. Starts were put in contact, so a barrier may lie between the gas and a structure here.", "known_errors": "Against 5 measured energies of small molecules on RuO₂, IrO₂ and TiN, r²SCAN+rVV10 failed our check. It missed them by 0.47 eV on average (41% of their mean), mostly binding too strongly. The other methods' errors in the energies were 31% in rev-vdW-DF2, 17% in vdW-DF2 and 36% in RPBE. None of those adsorbates had Cl or Si. Against the RPA on its own structures, on Cu, Ru, Mo and TiN, r²SCAN+rVV10 bound molecules more strongly by 0.42 eV on average (44%, in 38 cases), and atoms and radicals by 0.45 eV (12%, in 17). rev-vdW-DF2 did so by 21% and 13%. In 70 random cases, two searches that were at least as thorough as this one differed by over 0.05 eV in five (by up to 1.2 eV, or about 50%), and in a sixth only one of them found a minimum with the molecule whole. So a lower structure is missed in a few per cent or more. In 25 cases, 1.3 to 2 times the area moved the energy by 0.02 eV on average (1%), and 0.19 at most. On ten metallic faces two more held layers moved CO's and O's energies by 0.06 eV on average (2%), and by 0.13 at most.", "notes": ["This thin slab shears by about 0.2 Å across its rows, which a thick one may not."], "adsorption_energy_eV": {"r²SCAN+rVV10": -2.16, "rev-vdW-DF2": -1.85, "vdW-DF2": -1.39}, "agreement": "The 3 functionals agree on the sign. They span 0.77 eV, or 36% of r²SCAN+rVV10's value.", "lower_product_from_another_start": {"about": "So in r²SCAN+rVV10 the whole adsorbate is at best metastable. The barrier to this wasn't calculated and may be high, and other products may lie lower.", "binding": "It is split into C2H6ClSi (bonded to the surface's Ir and O) and CH3 (bonded to the surface's Ir). Within the adsorbate 1 Si–C bond opened.", "energy_from_the_same_zero_eV": {"r²SCAN+rVV10": -4.5, "rev-vdW-DF2": -4.04, "vdW-DF2": -3.65}}, "log10_of_the_desorption_rate_per_s": {"about": "Only an estimate, which takes the binding energy for the barrier. Its prefactor of 1e16 per second is assumed, and could be off by two or three powers of ten. Each 0.1 eV of error in the energy is about another, and r²SCAN+rVV10 mostly binds too strongly, so the true rate is probably higher, and may lie outside the range. A reaction may come first.", "150 °C": {"r²SCAN+rVV10": -10, "range_over_the_functionals": [-10, -1]}, "300 °C": {"r²SCAN+rVV10": -3, "range_over_the_functionals": [-3, 4]}}, "in_r²SCAN+rVV10": {"geometry": {"about": "A bond here is a distance within 0.4 Å of the sum of two covalent radii, or 0.3 Å with H.", "binding": "Its Cl is bonded to 1 Ir of the surface; 1 of its H is bonded to 1 Ir of the surface; 1 of its C is bonded to 1 Ir of the surface.", "bonds_to_the_surface": {"adsorbate Cl (which had bonds to 1 Si) to surface Ir (which had 5 O among its neighbours)": {"ang": [2.42], "bond_index_ICOBI": [0.35]}, "adsorbate H (which had bonds to 1 C) to surface Ir (which had 5 O among its neighbours)": {"ang": [1.9], "bond_index_ICOBI": [0.11]}, "adsorbate C (which had bonds to 3 H and 1 Si) to surface Ir (which had 5 O among its neighbours)": {"ang": [2.45], "bond_index_ICOBI": [0.19]}}, "height_of_its_lowest_Cl_over_the_outermost_O_ang": 1.2, "its_most_changed_bonds_free_and_adsorbed_ang": {"Si–Cl": [[2.081, 2.156]], "C–H": [[1.091, 1.139], [1.091, 1.098], [1.093, 1.091], [1.091, 1.093]], "Si–C": [[1.859, 1.839], [1.859, 1.849], [1.859, 1.868]]}, "largest_move_in_the_slab_but_for_H_ang": {"O": 0.13}, "shortest_distance_to_its_periodic_images_ang": 7.56}, "parts_of_the_energy_eV": {"straining_the_slab": 0.17, "straining_the_adsorbate": 0.26, "joining_the_two_in_those_shapes": -2.59}, "rVV10's_term_within_the_whole_eV": -0.56, "bader_charges_e": {"net_on_the_adsorbate's_atoms": 0.32, "at_its_closest_bonds_before_and_after": {"adsorbate Cl (which had bonds to 1 Si)": [-0.81, -0.65], "adsorbate H (which had bonds to 1 C)": [0.01, 0.05], "adsorbate C (which had bonds to 3 H and 1 Si)": [-0.75, -0.86], "surface Ir (which had 5 O among its neighbours)": [1.64, 1.68]}}, "dipole_of_the_free_adsorbate_debye": 2.26, "work_function_clean_and_covered_eV": [6.08, 4.64], "d_band_centre_of_the_clean_site_from_the_fermi_level_eV": {"Ir": -1.92}, "other_relaxed_structures": [{"binding": "Its Cl is bonded to 1 Ir of the surface; 1 of its H is bonded to 1 Ir of the surface; 1 of its C is bonded to 1 Ir of the surface.", "closest_bonds": ["adsorbate Cl (which had bonds to 1 Si) to surface Ir (which had 5 O among its neighbours), 2.41 Å", "adsorbate H (which had bonds to 1 C) to surface Ir (which had 5 O among its neighbours), 1.97 Å"], "energy_from_the_same_zero_eV": -2.13}, {"binding": "2 of its H are each bonded to 1 Ir of the surface; 2 of its C are each bonded to 1 Ir of the surface.", "closest_bonds": ["adsorbate H (which had bonds to 1 C) to surface Ir (which had 5 O among its neighbours), 1.90 Å", "adsorbate H (which had bonds to 1 C) to surface Ir (which had 5 O among its neighbours), 1.90 Å"], "energy_from_the_same_zero_eV": -1.85}], "structure": {"about": "In Å, from the slab's nearest atom, with z along the outward normal.", "cell_ang": [[11.395, 0.0, 0.0], [-4.374, 10.522, 0.0], [0.0, 0.0, 30.0]], "adsorbate": ["Si 1.07 -1.15 3.56", "C 1.86 -0.21 4.94", "H 2.51 -0.86 5.53", "H 2.44 0.62 4.56", "H 1.08 0.18 5.61", "C 0.15 -2.67 4.03", "H -0.79 -2.39 4.53", "H -0.10 -3.26 3.15", "H 0.74 -3.29 4.71", "C 0.12 0.01 2.45", "H -0.38 -0.71 1.72", "H -0.73 0.47 2.95", "H 0.78 0.82 2.11", "Cl 2.78 -1.81 2.43"], "nearest_atoms_of_the_slab": ["Ir 0.00 0.00 0.00", "O 1.76 2.62 1.24", "O -1.71 -2.58 1.23", "O 0.65 -1.89 -0.04", "Ir 2.64 -1.75 0.02", "O 0.88 -4.37 1.22", "O -2.00 -0.12 0.00", "O 2.00 0.14 0.04", "O -0.65 1.89 0.09", "O 4.64 -1.62 0.07", "O 3.29 -3.65 0.01", "Ir -0.43 -3.51 0.05", "Ir 3.08 1.76 0.05", "Ir -3.07 -1.75 0.06", "O 4.40 0.90 1.22", "Ir 0.44 3.51 0.06", "O -1.75 -2.63 -1.17", "O 0.09 0.14 -1.93", "Ir -2.63 1.76 -0.05", "O -1.52 -5.12 0.11", "O 1.76 2.64 -1.17", "Ir 5.26 -3.51 -0.04"]}}, "as_the_other_functionals_relaxed_it": {"rev-vdW-DF2": {"lattice_longer_by_percent": 0.6, "bond_from_its_Cl_to_Ir_ang": 2.43}, "vdW-DF2": {"lattice_longer_by_percent": 3.3, "binding": "Its Cl is bonded to 1 Ir of the surface.", "bond_from_its_Cl_to_Ir_ang": 2.54}}, "orbital_levels_from_the_vacuum_eV": {"about": "An empty level within 1.2 eV of the vacuum is left out.", "r²SCAN+rVV10": {"free_adsorbate": {"highest_filled": -7.3}}}, "runs_below": "They are those on the slab with its adsorbate, and any that ran out of memory. The references' had like inputs, and are left out with their warnings. The first steps were stopped after six on purpose, which the DFT code can call a failure.", "run_times": ["relaxations with a learned potential, and not DFT (122 atoms): 45 s on one shared H100.", "search for poses with the learned potential PET-MAD-S 1.6.0 and D3 (122 atoms): 1,053 s on 16 vCPUs (AMD EPYC).", "r²SCAN+rVV10 first steps from several poses in the DFT code, 4 runs (122 atoms): 746 to 2,550 s each on 8 vCPUs (AMD EPYC, Intel Xeon).", "r²SCAN+rVV10 relaxation, 4 runs (122 atoms): 416 to 946 s each on 8 vCPUs (AMD EPYC, Intel Xeon).", "r²SCAN+rVV10 single point, 4 runs (122 atoms): 424 to 1,214 s each on 16 vCPUs (AMD EPYC, Intel Xeon).", "rev-vdW-DF2 relaxation, 2 runs (122 atoms): 400 to 618 s each on 8 vCPUs (Intel Xeon).", "rev-vdW-DF2 single point, 2 runs (122 atoms): 73 to 99 s each on 16 vCPUs (AMD EPYC, Intel Xeon).", "vdW-DF2 relaxation, 2 runs (122 atoms): 670 to 734 s each on 8 vCPUs (AMD EPYC, Intel Xeon).", "vdW-DF2 single point, 2 runs (122 atoms): 120 to 160 s each on 16 vCPUs (AMD EPYC, Intel Xeon)."]}